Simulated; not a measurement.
{"formula": "Pt", "space_group": "Fm-3m", "property": "relaxed structure and ground state", "method": {"name": "optB86b-vdW", "program": "VASP 6.6.1", "in_general": "The crystal is relaxed with density functional theory in VASP, a plane-wave PAW code, using optB86b-vdW, a nonlocal van der Waals functional, with spin. DFT starts from a learned potential's guess (PET-MAD or PET-OMat) where that lies near the starting structure, and from the starting structure too where the guess goes far. A few collinear magnetic orders are tried wherever a moment survives, and the relaxation keeps the starting symmetry unless such an order lowers it. All this is at 0 K, for perfectly ordered crystals, without zero-point energy, spin–orbit coupling or a Hubbard U. VASP gives the energies, forces and stresses, and our own optimiser moves the atoms and the cell, with the stress corrected for the finite cutoff."}, "values": {"volume_Å3_per_atom": 15.37, "density_g_per_cm3": 21.07, "formation_energy_eV_per_atom": 0.0, "band_gap_eV": 0.0, "magnetic_order": "none"}, "structure": {"cell": {"a": 3.947}, "sites": [["Pt", "4a", 0, 0, 0]], "relaxed_in": "optB86b-vdW", "starting_structure": "a measured one from the Crystallography Open Database", "before_relaxation": {"space_group": "Fm-3m", "cell": {"a": 3.922}, "sites": [["Pt", "4a", 0, 0, 0]]}}, "measured": ["Measured at an unlisted temperature: a = 3.922 Å (Ochi et al., Inorganic Chemistry, 2013; COD 4334349). The relaxed volume is 1.9% larger."], "notes_on_the_results": {"notes": ["Relaxed Pt: space group Fm-3m, 1 atom in the primitive cell, 15.37 Å³ per atom, 21.07 g/cm³", "Neighbours: Pt has 12 Pt at 2.79 Å [cuboctahedron].", "Formation energy: 0.000 eV per atom, from fcc Pt (space group Fm-3m).", "Magnetism: no moments. No lower state came from starting with parallel or opposed spins. The first, coarse run had moments, which died in the relaxation.", "Band gap (optB86b-vdW): none, so it is a metal. The density of states at the Fermi level, averaged over about 0.1 eV, is 2.00 per eV per atom."]}, "run_times": {"this_calculation": ["VASP, optB86b-vdW single point, 5 runs (light settings): from 11 s (1 atom, 14×14×14 k-mesh) to 35 s (2 atoms, 1,372 k-points, spin-polarised) on 16 vCPUs, summing to 2.0 min.", "The learned potential PET-OMat, finite-difference Hessian to precondition DFT's relaxation, 3 runs (1 atom): 7 to 8 s each on 4 vCPUs (AMD EPYC), summing to 23 s.", "VASP, optB86b-vdW relaxation, 3 runs (1 atom): from 33 s (19×19×19 k-mesh, 3 steps) to 35 s (14×14×14 k-mesh, spin-polarised, 2 steps) on 16 vCPUs, summing to 1.7 min.", "VASP, optB86b-vdW single point with band energies (1 atom, 14×14×14 k-mesh, bands at 232 k-points): 14 s on 16 vCPUs (Intel Xeon).", "Together these used 64 vCPU-minutes."]}}